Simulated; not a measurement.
{"series": "Core levels of compounds of W, as free molecules", "what_changes": "the ligands", "about": "These values are gathered from the members' own records, and the series may have further members that aren't given here. A pair of members is compared in the methods that have both. The methods disagree on it if two put it in opposite orders, each by more than any stated margin, and it's otherwise too close to tell if one is within that margin. Signs are counted likewise. A percentage is null where the mean size is within the margin. Agreement between methods doesn't show that they're right.", "quantities": [{"quantity": "W 4f7/2 binding energy from the vacuum level, in eV", "methods_and_checks": ["Plane-wave PAW DFT in VASP 6.6.1, as the difference of total energies with and without a core hole, corrected on a surface for the hole's periodic images. Each functional takes the same structure, which r²SCAN+rVV10 in our DFT code relaxed, mostly from a learned potential's proposal. Each element's binding energies are tied to one measured line, so the functionals' agreement on their size shows little, and it's their changes between members that test them. The runs have a frozen core, and on our test molecules r²SCAN's 2p shifts of Al, Si, P and S were on average 6 to 7% larger than all-electron PySCF's, by up to 0.6 eV, and some metals' were off by as large a share or more. A small shift whose initial- and final-state parts nearly cancel can be off by a larger one. A member with unlike atoms of an element gives the sort that its note names. Unless the quantity names an element, that atom can be of another element from one member to the next, as the one that binds comes first. Outside metals each face has its own zero, its vacuum level, so a change of binding energy between faces includes that of their potentials, and spectra wouldn't show it as it stands. Members can differ in their site and coverage, and their own records have the known errors."], "members": [{"member": "WO2Cl2", "note": "4f7/2 of W bonded to 2 O and 2 Cl; its sort is unchecked against measurements", "r²SCAN": 42.32, "HSE06": 42.55, "RPBE": 41.9, "PBEsol": 41.93}, {"member": "WOF4", "note": "4f7/2 of W bonded to O and 4 F; its sort is unchecked against measurements", "r²SCAN": 44.68, "HSE06": 45.09, "RPBE": 44.1, "PBEsol": 44.14}, {"member": "WOCl4", "note": "4f7/2 of W bonded to O and 4 Cl; its sort is unchecked against measurements", "r²SCAN": 42.89, "HSE06": 43.18, "RPBE": 42.41, "PBEsol": 42.41}, {"member": "WF6", "note": "4f7/2 of W bonded to 6 F; its own record has a doubt; its sort is unchecked against measurements", "r²SCAN": 45.87, "HSE06": 46.44, "RPBE": 45.18, "PBEsol": 45.18}, {"member": "WCl6", "note": "4f7/2 of W bonded to 6 Cl; its sort is unchecked against measurements", "r²SCAN": 43.17, "HSE06": 43.54, "RPBE": 42.65, "PBEsol": 42.62}, {"member": "WCp2H2", "note": "4f7/2 of W bonded to 2 H and 10 C; its sort is unchecked against measurements", "r²SCAN": 37.09, "HSE06": 36.97, "RPBE": 37.01, "PBEsol": 37.06}, {"member": "W(NtBu)2(NMe2)2", "note": "4f7/2 of W bonded to 4 N; its sort is unchecked against measurements", "r²SCAN": 38.14, "HSE06": 38.31, "RPBE": 37.86, "PBEsol": 37.87}], "agreement": {"margin": 0.1, "all methods": {"on_each_member's_sign": {"agree": 7, "disagree": 0}, "on_each_pair's_order": {"agree": 21, "disagree": 0}}, "HSE06 against r²SCAN": {"on_each_member's_sign": {"agree": 7, "disagree": 0}, "on_each_pair's_order": {"agree": 21, "disagree": 0}, "mean_difference": 0.274, "mean_absolute_difference_as_percent_of_the_mean_size": 0.7, "mean_absolute_difference_in_changes_between_members_as_percent_of_their_mean_size": 6.7}, "RPBE against r²SCAN": {"on_each_member's_sign": {"agree": 7, "disagree": 0}, "on_each_pair's_order": {"agree": 21, "disagree": 0}, "mean_difference": -0.436, "mean_absolute_difference_as_percent_of_the_mean_size": 1.0, "mean_absolute_difference_in_changes_between_members_as_percent_of_their_mean_size": 6.3}, "PBEsol against r²SCAN": {"on_each_member's_sign": {"agree": 7, "disagree": 0}, "on_each_pair's_order": {"agree": 21, "disagree": 0}, "mean_difference": -0.421, "mean_absolute_difference_as_percent_of_the_mean_size": 1.0, "mean_absolute_difference_in_changes_between_members_as_percent_of_their_mean_size": 6.7}}}, {"quantity": "O 1s binding energy from the vacuum level, in eV", "methods_and_checks": ["Plane-wave PAW DFT in VASP 6.6.1, as the difference of total energies with and without a core hole, corrected on a surface for the hole's periodic images. Each functional takes the same structure, which r²SCAN+rVV10 in our DFT code relaxed, mostly from a learned potential's proposal. Each element's binding energies are tied to one measured line, so the functionals' agreement on their size shows little, and it's their changes between members that test them. The runs have a frozen core, and on our test molecules r²SCAN's 2p shifts of Al, Si, P and S were on average 6 to 7% larger than all-electron PySCF's, by up to 0.6 eV, and some metals' were off by as large a share or more. A small shift whose initial- and final-state parts nearly cancel can be off by a larger one. A member with unlike atoms of an element gives the sort that its note names. Unless the quantity names an element, that atom can be of another element from one member to the next, as the one that binds comes first. Outside metals each face has its own zero, its vacuum level, so a change of binding energy between faces includes that of their potentials, and spectra wouldn't show it as it stands. Members can differ in their site and coverage, and their own records have the known errors."], "members": [{"member": "WO2Cl2", "note": "1s of O bonded to W; its sort is unchecked against measurements", "r²SCAN": 538.13, "HSE06": 538.16, "RPBE": 537.99, "PBEsol": 538.22}, {"member": "WOF4", "note": "1s of O bonded to W; its sort is unchecked against measurements", "r²SCAN": 539.68, "HSE06": 539.81, "RPBE": 539.42, "PBEsol": 539.68}, {"member": "WOCl4", "note": "1s of O bonded to W; its sort is unchecked against measurements", "r²SCAN": 538.85, "HSE06": 538.93, "RPBE": 538.66, "PBEsol": 538.87}], "agreement": {"margin": 0.1, "all methods": {"on_each_member's_sign": {"agree": 3, "disagree": 0}, "on_each_pair's_order": {"agree": 3, "disagree": 0}}, "HSE06 against r²SCAN": {"on_each_member's_sign": {"agree": 3, "disagree": 0}, "on_each_pair's_order": {"agree": 3, "disagree": 0}, "mean_difference": 0.08, "mean_absolute_difference_as_percent_of_the_mean_size": 0.0, "mean_absolute_difference_in_changes_between_members_as_percent_of_their_mean_size": 6.5}, "RPBE against r²SCAN": {"on_each_member's_sign": {"agree": 3, "disagree": 0}, "on_each_pair's_order": {"agree": 3, "disagree": 0}, "mean_difference": -0.197, "mean_absolute_difference_as_percent_of_the_mean_size": 0.0, "mean_absolute_difference_in_changes_between_members_as_percent_of_their_mean_size": 7.7}, "PBEsol against r²SCAN": {"on_each_member's_sign": {"agree": 3, "disagree": 0}, "on_each_pair's_order": {"agree": 3, "disagree": 0}, "mean_difference": 0.0367, "mean_absolute_difference_as_percent_of_the_mean_size": 0.0, "mean_absolute_difference_in_changes_between_members_as_percent_of_their_mean_size": 5.8}}}, {"quantity": "Cl 2p3/2 binding energy from the vacuum level, in eV", "methods_and_checks": ["Plane-wave PAW DFT in VASP 6.6.1, as the difference of total energies with and without a core hole, corrected on a surface for the hole's periodic images. Each functional takes the same structure, which r²SCAN+rVV10 in our DFT code relaxed, mostly from a learned potential's proposal. Each element's binding energies are tied to one measured line, so the functionals' agreement on their size shows little, and it's their changes between members that test them. The runs have a frozen core, and on our test molecules r²SCAN's 2p shifts of Al, Si, P and S were on average 6 to 7% larger than all-electron PySCF's, by up to 0.6 eV, and some metals' were off by as large a share or more. A small shift whose initial- and final-state parts nearly cancel can be off by a larger one. A member with unlike atoms of an element gives the sort that its note names. Unless the quantity names an element, that atom can be of another element from one member to the next, as the one that binds comes first. Outside metals each face has its own zero, its vacuum level, so a change of binding energy between faces includes that of their potentials, and spectra wouldn't show it as it stands. Members can differ in their site and coverage, and their own records have the known errors."], "members": [{"member": "WO2Cl2", "note": "2p3/2 of Cl bonded to W; its sort is unchecked against measurements", "r²SCAN": 206.87, "HSE06": 206.92, "RPBE": 206.75, "PBEsol": 206.88}, {"member": "WOCl4", "note": "2p3/2 of Cl bonded to W; its sort is unchecked against measurements", "r²SCAN": 206.01, "HSE06": 206.05, "RPBE": 205.9, "PBEsol": 206.02}, {"member": "WCl6", "note": "2p3/2 of Cl bonded to W; its sort is unchecked against measurements", "r²SCAN": 205.69, "HSE06": 205.73, "RPBE": 205.58, "PBEsol": 205.69}], "agreement": {"margin": 0.1, "all methods": {"on_each_member's_sign": {"agree": 3, "disagree": 0}, "on_each_pair's_order": {"agree": 3, "disagree": 0}}, "HSE06 against r²SCAN": {"on_each_member's_sign": {"agree": 3, "disagree": 0}, "on_each_pair's_order": {"agree": 3, "disagree": 0}, "mean_difference": 0.0433, "mean_absolute_difference_as_percent_of_the_mean_size": 0.0, "mean_absolute_difference_in_changes_between_members_as_percent_of_their_mean_size": 0.8}, "RPBE against r²SCAN": {"on_each_member's_sign": {"agree": 3, "disagree": 0}, "on_each_pair's_order": {"agree": 3, "disagree": 0}, "mean_difference": -0.113, "mean_absolute_difference_as_percent_of_the_mean_size": 0.1, "mean_absolute_difference_in_changes_between_members_as_percent_of_their_mean_size": 0.8}, "PBEsol against r²SCAN": {"on_each_member's_sign": {"agree": 3, "disagree": 0}, "on_each_pair's_order": {"agree": 3, "disagree": 0}, "mean_difference": 0.00667, "mean_absolute_difference_as_percent_of_the_mean_size": 0.0, "mean_absolute_difference_in_changes_between_members_as_percent_of_their_mean_size": 0.8}}}, {"quantity": "F 1s binding energy from the vacuum level, in eV", "methods_and_checks": ["Plane-wave PAW DFT in VASP 6.6.1, as the difference of total energies with and without a core hole, corrected on a surface for the hole's periodic images. Each functional takes the same structure, which r²SCAN+rVV10 in our DFT code relaxed, mostly from a learned potential's proposal. Each element's binding energies are tied to one measured line, so the functionals' agreement on their size shows little, and it's their changes between members that test them. The runs have a frozen core, and on our test molecules r²SCAN's 2p shifts of Al, Si, P and S were on average 6 to 7% larger than all-electron PySCF's, by up to 0.6 eV, and some metals' were off by as large a share or more. A small shift whose initial- and final-state parts nearly cancel can be off by a larger one. A member with unlike atoms of an element gives the sort that its note names. Unless the quantity names an element, that atom can be of another element from one member to the next, as the one that binds comes first. Outside metals each face has its own zero, its vacuum level, so a change of binding energy between faces includes that of their potentials, and spectra wouldn't show it as it stands. Members can differ in their site and coverage, and their own records have the known errors."], "members": [{"member": "WOF4", "note": "1s of F bonded to W; its sort is unchecked against measurements", "r²SCAN": 693.13, "HSE06": 693.15, "RPBE": 692.92, "PBEsol": 693.13}, {"member": "WF6", "note": "1s of F bonded to W; its sort is unchecked against measurements", "r²SCAN": 693.39, "HSE06": 693.45, "RPBE": 693.14, "PBEsol": 693.34}], "agreement": {"margin": 0.1, "all methods": {"on_each_member's_sign": {"agree": 2, "disagree": 0}, "on_each_pair's_order": {"agree": 1, "disagree": 0}}, "HSE06 against r²SCAN": {"on_each_member's_sign": {"agree": 2, "disagree": 0}, "on_each_pair's_order": {"agree": 1, "disagree": 0}, "mean_difference": 0.04, "mean_absolute_difference_as_percent_of_the_mean_size": 0.0, "mean_absolute_difference_in_changes_between_members_as_percent_of_their_mean_size": 15.4}, "RPBE against r²SCAN": {"on_each_member's_sign": {"agree": 2, "disagree": 0}, "on_each_pair's_order": {"agree": 1, "disagree": 0}, "mean_difference": -0.23, "mean_absolute_difference_as_percent_of_the_mean_size": 0.0, "mean_absolute_difference_in_changes_between_members_as_percent_of_their_mean_size": 15.4}, "PBEsol against r²SCAN": {"on_each_member's_sign": {"agree": 2, "disagree": 0}, "on_each_pair's_order": {"agree": 1, "disagree": 0}, "mean_difference": -0.025, "mean_absolute_difference_as_percent_of_the_mean_size": 0.0, "mean_absolute_difference_in_changes_between_members_as_percent_of_their_mean_size": 19.2}}}, {"quantity": "C 1s binding energy from the vacuum level, in eV", "methods_and_checks": ["Plane-wave PAW DFT in VASP 6.6.1, as the difference of total energies with and without a core hole, corrected on a surface for the hole's periodic images. Each functional takes the same structure, which r²SCAN+rVV10 in our DFT code relaxed, mostly from a learned potential's proposal. Each element's binding energies are tied to one measured line, so the functionals' agreement on their size shows little, and it's their changes between members that test them. The runs have a frozen core, and on our test molecules r²SCAN's 2p shifts of Al, Si, P and S were on average 6 to 7% larger than all-electron PySCF's, by up to 0.6 eV, and some metals' were off by as large a share or more. A small shift whose initial- and final-state parts nearly cancel can be off by a larger one. A member with unlike atoms of an element gives the sort that its note names. Unless the quantity names an element, that atom can be of another element from one member to the next, as the one that binds comes first. Outside metals each face has its own zero, its vacuum level, so a change of binding energy between faces includes that of their potentials, and spectra wouldn't show it as it stands. Members can differ in their site and coverage, and their own records have the known errors."], "members": [{"member": "WCp2H2", "note": "1s of C bonded to H, 2 C and W; its sort is unchecked against measurements", "r²SCAN": 290.18, "HSE06": 290.26, "RPBE": 290.1, "PBEsol": 290.29}, {"member": "W(NtBu)2(NMe2)2", "note": "1s of C bonded to 3 H and C; its sort is unchecked against measurements", "r²SCAN": 289.85, "HSE06": 289.88, "RPBE": 289.81, "PBEsol": 289.88}], "agreement": {"margin": 0.1, "all methods": {"on_each_member's_sign": {"agree": 2, "disagree": 0}, "on_each_pair's_order": {"agree": 1, "disagree": 0}}, "HSE06 against r²SCAN": {"on_each_member's_sign": {"agree": 2, "disagree": 0}, "on_each_pair's_order": {"agree": 1, "disagree": 0}, "mean_difference": 0.055, "mean_absolute_difference_as_percent_of_the_mean_size": 0.0, "mean_absolute_difference_in_changes_between_members_as_percent_of_their_mean_size": 15.2}, "RPBE against r²SCAN": {"on_each_member's_sign": {"agree": 2, "disagree": 0}, "on_each_pair's_order": {"agree": 1, "disagree": 0}, "mean_difference": -0.06, "mean_absolute_difference_as_percent_of_the_mean_size": 0.0, "mean_absolute_difference_in_changes_between_members_as_percent_of_their_mean_size": 12.1}, "PBEsol against r²SCAN": {"on_each_member's_sign": {"agree": 2, "disagree": 0}, "on_each_pair's_order": {"agree": 1, "disagree": 0}, "mean_difference": 0.07, "mean_absolute_difference_as_percent_of_the_mean_size": 0.0, "mean_absolute_difference_in_changes_between_members_as_percent_of_their_mean_size": 24.2}}}]}